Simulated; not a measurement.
{"formula": "Mg2Ge", "space_group": "Fm-3m", "property": "sound speeds, the Debye temperature, and rough estimates of the thermal conductivity", "method": {"name": "Christoffel's equation for sound, starting from the crystal as relaxed in LDA", "program": "dft", "run_in": "LDA", "by_quantity": ["Debye temperature, longitudinal speed of sound, transverse speed of sound: LDA, from the elastic constants"], "in_general": "The elastic constants, from strained cells in the ground state's own method, give the speeds and the Debye temperature. Cahill's model gives the conductivity of a glass, and Slack's formula a rough one for the crystal, with no scattering calculated and the anharmonicity guessed from Poisson's ratio. In our test on 51 measured crystals, with r²SCAN's elastic constants, Slack's was typically off by a factor of 2.6, either way. The ground state's own program gives the stresses. Our own scripts fit the elastic constants to them, and apply the published formulas."}, "structure": {"cell": {"a": 6.285}, "sites": [["Mg", "8c", 0.25, 0.25, 0.25], ["Ge", "4a", 0, 0, 0]], "relaxed_in": "LDA", "starting_structure": "a measured one from the Crystallography Open Database"}, "values": {"longitudinal_sound_speed_of_a_polycrystal_in_km/s": 6.08, "shear_sound_speed_of_a_polycrystal_in_km/s": 3.83, "Debye_mean_of_the_sound_speeds_in_km/s": 4.22, "highest_sound_speed_in_any_direction_in_km/s": 6.09, "lowest_sound_speed_in_any_direction_in_km/s": 3.83, "acoustic_impedance_of_a_polycrystal_in_MRayl": 19.7, "Debye_temperature_from_the_elastic_constants_in_K": 457, "least_lattice_thermal_conductivity_at_300_K_by_Cahill's_model_in_W/(m_K)": 0.89, "lattice_thermal_conductivity_at_300_K_by_Slack's_formula_in_W/(m_K)": 40.7}, "notes_on_the_results": {"notes": ["Sound, from the elastic constants by the DFT code's LDA: in a polycrystal 6.08 km/s lengthwise and 3.83 in shear, from a bulk modulus of 56.4 GPa, a shear modulus of 47.6 GPa and a density of 3.24 g/cm³. Its acoustic impedance is 19.7 MRayl.", "The three waves' speeds in km/s are 6.09, 3.83 and 3.83 along a. Over all directions they range from 3.83 to 6.09.", "Debye temperature: 457 K, from a mean speed of 4.22 km/s, which is over the single crystal's directions and weights the slowest waves most.", "Cahill's model gives 0.89 W/(m K) at 300 K for the conductivity that its lattice would have as a glass, which is roughly the least that it could have.", "Slack's formula gives 41 W/(m K) at 300 K, for 3 atoms in the primitive cell and a Grüneisen parameter of 1.18, which is only guessed from Poisson's ratio, 0.17. No scattering of phonons was calculated."]}, "run_times": {"this_calculation": ["LDA relaxation in a fixed cell for the elastic constants, 2 runs (3 atoms, 17×17×17 k-mesh, 3 steps): 24 to 25 s each on 16 vCPUs (Intel Xeon)."]}}